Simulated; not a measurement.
{"formula": "NiCu3", "space_group": "Pm-3m", "property": "surface energy and work function", "of": {"face": "(1 1 0)", "terminations": ["NiCu, with 2 Cu at 1.25 Å beneath it as cut", "2 Cu, with NiCu at 1.25 Å beneath it as cut"]}, "method": {"name": "r²SCAN on a slab", "program": "dft", "known_error": "In our r²SCAN tests, work functions were 0.2 eV too low on average and up to 0.7 (37 faces of 16 crystals), and five elements' mean surface energies within 21% of measurement; compounds' are untested."}, "notes": ["The slab has no spin, so any moment that Ni would take up at the face is left out.", "The surface stress is rough: in our test on one face of a metal, it went from 0.8 to 1.9 N/m with the mesh and the thickness.", "The cut breaks 33.8 Cu–Cu (2.51 Å) and 33.8 Ni–Cu (2.51 Å) bonds per nm², for the two new faces together.", "The slab's two sides differ, so its energy and stress are their means, and any pair of numbers is in the order of the terminations.", "The slab is bare and stoichiometric. A learned potential (PET-OMat) chose its cut and starting positions, from which r²SCAN relaxed it, with its middle held. A reconstruction may have been missed, and no other thickness was tried."], "values": {"mean_surface_energy_J_per_m2": 2.06, "work_function_eV": [4.25, 4.62], "mean_tensile_surface_stress_averaged_over_directions_N_per_m": 1.5, "outer_atoms_move_out_from_slab_middle_A": [{"Ni": -0.13, "Cu": -0.09}, {"Cu": -0.06}]}, "structure": {"cell": {"a": 3.544}, "sites": [["Ni", "1a", 0, 0, 0], ["Cu", "3c", 0, 0.5, 0.5]], "relaxed_in": "r²SCAN", "starting_structure": "an ordered model of a disordered alloy, made by putting other elements into a structure from the Materials Project or the Crystallography Open Database and relaxing it with the learned potential PET-OMat", "slab": {"atoms": 24, "thickness_A": 15.0, "surface_cell": {"a": 3.54, "b": 5.01, "gamma": 90.0}}}, "ground_state": {"method": "r²SCAN", "program": "dft", "energy_above_hull_meV_per_atom": 32, "magnetic_order": "none"}, "notes_on_the_results": {"notes": ["Another cut of this face gives 2.03 J/m².", "The remaining notes are on the crystal's structure and ground state.", "Another structure of this formula, one built by analogy with a form of PdCu₃, in space group P4/mmm, lies 6 meV per atom below the crystal."]}, "run_times": {"this_property": ["The learned potential PET-OMat, first guess at the structure, which DFT may not use (4 atoms): 14 s on 4 vCPUs (AMD EPYC).", "The learned potential PET-OMat, screening and relaxations of candidate slabs, 3 runs (at most 112 atoms): from 28 s (1 face) to 54 s (8 faces) on 16 vCPUs, summing to 2.1 min.", "r²SCAN relaxation in a fixed cell, 4 runs (cell with vacuum): from 14 s (16 atoms, 121 k-points, 4 steps) to 71 s (48 atoms, 48 k-points, 5 steps) on 16 vCPUs (AMD EPYC), summing to 2.0 min.", "r²SCAN single point, 3 runs (cell with vacuum): from 18 s (28 atoms, 121 k-points) to 83 s (48 atoms, 88 k-points) on 16 vCPUs (AMD EPYC), summing to 2.2 min.", "r²SCAN single point, 5 runs: from 14 s (4 atoms, 4,864 k-points) to 49 s (8 atoms, 2,288 k-points) on 4 vCPUs (AMD EPYC), summing to 2.9 min.", "Together these used 1.9 vCPU-hours.", "These runs were for 4 cuts of its faces together."]}}